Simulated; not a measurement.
{"formula": "Cu3Zn", "space_group": "Pm-3m", "property": "Bader charges", "method": {"name": "r²SCAN, with Bader's analysis of the density", "program": "our DFT code", "known_error": "In our tests on over 100 crystals, our DFT code's and VASP's mean charges of an element differed by 0.01 e in the median, and by about 0.3 e at most, in perchlorates, where our DFT code's match a calculation with all the electrons."}, "notes": ["A Bader charge is not an oxidation state: in a salt it's usually smaller, and in an alloy it also counts how the atoms share the space.", "Our own script averages the atoms' charges, and gives any maximum of the density on a bond between two like atoms of a non-metal or metalloid to those atoms.", "Electrons between the atoms, as in an electride, count as an atom's unless the density has a maximum there."], "values": {"mean_charges_e": {"Cu": -0.08, "Zn": 0.23}, "mean_basin_volumes_Å3": {"Cu": 12.0, "Zn": 11.7}}, "structure": {"cell": {"a": 3.625}, "sites": [["Cu", "3c", 0, 0.5, 0.5], ["Zn", "1a", 0, 0, 0]], "relaxed_in": "r²SCAN", "starting_structure": "a calculated one from the Alexandria database"}, "ground_state": {"method": "r²SCAN", "program": "our DFT code", "energy_above_hull_meV_per_atom": 0, "magnetic_order": "none"}, "run_times": {"this_property": ["Our DFT code, r²SCAN single point with Bader charges (4 atoms, 4,394 k-points): 12 s on 4 vCPUs (AMD EPYC)."]}}